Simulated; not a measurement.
{"formula": "SrEu2NpO6", "space_group": "C2/m", "property": "orbital make-up of the electronic states", "method": {"name": "r²SCAN+U (U = 1 eV on Np), with Löwdin's projections of the states", "program": "dft", "known_error": "We haven't tested it with a U on an f shell, and without a U another choice of orbitals often changes a share by 10 to 60% of itself, and typically moves a centre by 0.1 eV, or by 0.3 for an early metal's d and 0.7 for a metal's p."}, "notes": ["The DFT code projects the states on free atoms' orbitals, made orthogonal by Löwdin's method, and our own script averages over energy, so counts and shares are approximate.", "A shell's centre is the mean energy of the middle 80% of its filled states, over all its element's atoms, and its marks are the means around their 10% and 90% points. Its count includes its share of the bonds, so a formally empty shell has one too.", "What a shell has below the lowest energy that is counted, as in the 2s bands of N, O and F, is left out, so its count can be short.", "Energies are from the Fermi level, and states are counted down to −12 eV. A shell may have gaps between its marks, so its centre is a mean and needn't be a level. Weight in a distant band can pull a mark far out, and the centre too.", "The U lowers the filled states of the shell that it acts on and raises the empty ones, so these figures depend on its size.", "In reality the 5f states of Np are much changed by spin–orbit coupling and by correlation, which are left out, so their figures are only a rough guide.", "Densities of states are of both spins, and are converged to about 5%, except beside narrow peaks and in dips. Those at the Fermi level are averaged over about 0.1 eV, so beside a steep edge they take in its tail.", "The rest of the states lies in shells that aren't named, such as most elements' outer s, or in no orbital, as between the atoms. Most metals' empty p shells aren't projected on, so their neighbours' counts and shares take in part of that weight.", "The empty d shell of Sr is projected on for the shares, and not for the counts.", "The d shells of Sr, Eu and Np are wide enough to take in part of the neighbours' states, so their weight in the filled states and at the Fermi level can be too high.", "These states are calculated without spin–orbit coupling, which would split Eu 4f.", "The remaining notes are on the crystal's structure and ground state.", "One compound that might be among its lowest competing phases, Eu₄Np₃O₁₂ (structure by analogy, space group P1, with 19 atoms in its primitive cell), went uncalculated, so the energy above the hull may be too low.", "r²SCAN can make the volume of a compound of divalent Eu 5% too small. It also binds trivalent Eu too weakly, by about 0.6 eV for each Eu atom beyond its usual error, in our test against measurement.", "The ground state's moments on neptunium are the spins alone, without the orbital moments that spin–orbit coupling brings. The real moments on neptunium, and their order, may be quite different, or they may vanish.", "r²SCAN+U can choose the wrong magnetic order, or give one to a crystal that really has none."], "caution": "The crystal's structure or ground state is in some doubt; see the notes after the results.", "values": {"filled_shells": {"Eu 5d": {"electrons_per_atom": 1.0, "centre_eV": -3.79, "lower_mark_eV": -4.9, "upper_mark_eV": -2.3}, "Eu 4f": {"electrons_per_atom": 6.6, "centre_eV": -0.63, "lower_mark_eV": -1.1, "upper_mark_eV": -0.3}, "Np 6d": {"electrons_per_atom": 1.6, "centre_eV": -4.49, "lower_mark_eV": -5.0, "upper_mark_eV": -3.6}, "Np 5f": {"electrons_per_atom": 3.6, "centre_eV": -2.13, "lower_mark_eV": -3.9, "upper_mark_eV": -0.5}, "O 2p": {"electrons_per_atom": 4.8, "centre_eV": -3.48, "lower_mark_eV": -4.7, "upper_mark_eV": -2.3}}, "states_at_the_fermi_level_per_eV_per_atom": 1.03, "mean_states_per_eV_per_atom_in_ranges_from_the_fermi_level": {"−1.5 to 0 eV": 1.0, "−0.3 to 0 eV": 0.35, "0 to 0.3 eV": 0.32, "0 to 1.5 eV": 0.11}, "shares_at_the_fermi_level_percent": {"Eu 4f": 94, "O 2p": 3, "Np 5f": 2, "the rest": 1}, "states_at_the_fermi_level_per_eV_per_atom_of_its_element": {"Sr 4d": 0.021, "Eu 5d": 0.02, "Eu 4f": 4.83, "Np 6d": 0.011, "Np 5f": 0.17, "O 2p": 0.049}}, "structure": {"cell": {"a": 10.676, "b": 6.049, "c": 5.984, "beta": 123.19}, "sites": [["Sr", "2a", 0, 0, 0], ["Eu", "4i", 0.2499, 0, 0.7067], ["Np", "2d", 0, 0.5, 0.5], ["O", "4i", 0.2849, 0, 0.1336], ["O", "8j", 0.0905, 0.2607, 0.3589]], "relaxed_in": "r²SCAN+U (U = 1 eV on Np)", "starting_structure": "a calculated one from the Open Quantum Materials Database"}, "ground_state": {"method": "r²SCAN+U", "program": "dft", "energy_above_hull_meV_per_atom": 96, "magnetic_order": "antiferromagnetic"}, "notes_on_the_results": {"notes": ["Within 1.5 eV of the Fermi level the density of states, per eV and atom and averaged over about 0.1 eV, is highest (2.88) at −0.45 eV. It stays above half of that from −0.58 to −0.33 eV. Unaveraged, it is under 0.002, as in a gap or a very light band, from about +0.12 to +1.42 eV.", "The remaining notes are on the crystal's structure and ground state.", "Its Eu has a moment of about 6 μB, which marks it as trivalent, or nearly so. The real trivalent ion has no moment in its ground state, since its orbital moment, which is left out here, cancels its spin. r²SCAN+U also puts its one empty majority-spin 4f level at or just above the Fermi level, which closes any real gap or makes it far too narrow.", "In its magnetic order, a distortion shifts atoms by up to 0.02 Å, which is averaged out in the structure that is given.", "The electrons with a U may settle in several states, and this is the lowest that a search found in this cell.", "r²SCAN puts europium's filled 4f states too high, which often closes a gap. In that functional the crystal's electrons nearly fill whole bands, so the real one may well be a semiconductor."]}, "run_times": {"this_property": ["r²SCAN+U single point with density of states (20 atoms, 196 k-points, 1,092-point k-mesh for the density of states, spin-polarised): 5.5 min on 16 vCPUs (AMD EPYC).", "r²SCAN+U single point with density of states, 2 runs (20 atoms, 1,092-point k-mesh for the density of states, spin-polarised): 20 min (660 k-points) and 28 min (196 k-points) on 32 vCPUs (Intel Xeon).", "r²SCAN+U single point with density of states, with its SCF unconverged (20 atoms, 196 k-points, 1,092-point k-mesh for the density of states, spin-polarised): 3.6 min on 16 vCPUs (AMD EPYC).", "Together these used 28 vCPU-hours.", "Of these, the runs added for the analysis of the shells (methods run: r²SCAN+U) used 88 vCPU-minutes.", "Of these, the runs added for the analysis of the Fermi level (methods run: r²SCAN+U) used 27 vCPU-hours.", "A calculation may also rest on runs that weren't added for it."]}}